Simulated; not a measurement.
{"material": "amorphous SiO₂/largely crystalline HfO₂ with an oxide layer of 75% Mo and 25% Pb", "family": "dipole layers between amorphous silica and largely crystalline hafnia", "design": {"dopant": "Mo", "codopant": "Pb", "share": 25}, "added_cations_1e14_per_cm2": {"Mo": 5.44, "Pb": 1.81}, "method": "Learned potentials made this structure. NEP89 quenched the two films, and PET-MAD relaxed them, and then, with every mass set to 25 u, melted the middle of the stack at 5000 K, held it at 3200 K for 4.5 ps, cooled it to 1400 K in 9 ps and then to 100 K, and relaxed it. r²SCAN at 500 eV (PAW, Γ point, dipole correction) then relaxed it for up to 12 steps, towards 0.12 eV/Å. Atoms tagged 0 stayed where the potentials put them, and those tagged 2 moved as one body. The undoped stacks' and crystalline oxides' values were calculated beforehand in the DFT code, with the same PAW files. A threshold shift is the vacuum step of a blank, which is the same stack with a layer of HfO₂, less this stack's.", "check_against_measurements": "This method missed its check: for six elements, differences between mean shifts were 0.32 V off, where 0.25 was allowed and predicting no change gives 0.44. That supports a large change's direction, and not its size. The other quantities are unchecked. No measured shift was compared for Mo. No measured shift was compared for Pb.", "limits": "There is no silicon channel, gate metal or fixed charge, and the layer was put at the interface by hand. The potentials have no explicit long-range electrostatics. PET-MAD's energies favour large dipoles more than r²SCAN's do, so it probably exaggerates differences between layers. The slab's free faces can set its gap. The melt's height is fixed by an assumed volume for each oxide, which the added thickness mostly repeats.", "note": "This is one small glass. Its step scatters from glass to glass by 0.6 to 1.2 V, depending on the layer, so only the mean of many is a prediction. A state's shares are as the DFT code divides it among the atoms, and another division would give other shares.", "zero_of_the_shifts": "The blank only adds HfO₂ to HfO₂, which should shift nothing, yet its vacuum step lies 0.26 ± 0.05 V from that of the stack with no layer, for an unknown cause. So the zero of these shifts is unsure by about that much, and those from the blank were mostly more negative than the measured ones.", "threshold_shift_of_all_cells_V": {"mean": -0.467, "standard_error": 0.072, "cells": 124, "mean_from_the_stack_with_no_layer": -0.209}, "r2SCAN": {"vacuum_step_hafnia_less_silica_eV": -1.124, "slab_gap_eV": 2.062, "highest_filled_state_shares": {"O": 0.95, "Si": 0.0, "Hf": 0.05, "Mo": 0.0, "Pb": 0.0}, "lowest_empty_state_shares": {"O": 0.34, "Si": 0.0, "Hf": 0.04, "Mo": 0.62, "Pb": 0.0}, "threshold_shift_V": 0.156, "largest_force_left_eV_per_angstrom": 0.199, "dopants": {"Mo": {"effective_coordination_number": 4.4, "oxygen_bond_angstrom": 1.83, "share_of_its_oxygens_on_Si": 0.21, "share_of_its_oxygens_on_Hf": 0.62}, "Pb": {"effective_coordination_number": 4.82, "oxygen_bond_angstrom": 2.514, "share_of_its_oxygens_on_Si": 0.5, "share_of_its_oxygens_on_Hf": 0.1}}, "Si_O_Si_bridges": 45, "oxygens_on_one_Si": 7, "O_O_bonds": 0}, "structure_from_the_learned_potentials": {"cell_angstrom": [10.5, 10.5, 31.0], "elements": "O O O Si O O Si O O Si Si Si O O Si Si O Si O Si O Si Si Si O O Si O Si O O O Si Si O O Si O O Si O O Si O O O O O O O O O O Si O Si Si O O Si O O O O O O O O Si O O O O Hf Hf O O O O O O O O Hf Hf O O Hf O O O Hf O O O O Hf Hf O O O O Hf O Hf O O O Hf O Hf Hf O O O O O Hf Hf Hf O O O Hf Hf O O Hf O Hf O O O Hf O Hf O O O O Hf O Hf O Mo Mo O Mo Pb O O O O O O O O O Mo Mo O O O Mo Pb O O O O O O O", "tags": "0110111100111100010000100000110111010111101111010000110011100111100010102121122122212112121111111122221112222122121112211221221112222211211222111111111111111111111111111111", "positions_angstrom": [[9.99, 1.163, 5.576], [6.882, 1.057, 11.322], [5.82, 10.292, 13.287], [6.334, 0.602, 7.366], [10.284, 8.158, 9.513], [7.47, 5.484, 12.952], [7.037, 4.16, 12.17], [0.163, 9.202, 11.816], [8.33, 4.993, 8.069], [7.31, 4.896, 9.333], [0.017, 1.91, 9.576], [5.493, 7.496, 9.982], [8.389, 9.571, 10.597], [0.453, 3.102, 10.595], [10.016, 8.405, 7.957], [2.273, 7.023, 7.186], [2.165, 5.665, 6.288], [8.192, 6.906, 13.01], [5.89, 4.426, 8.652], [10.462, 2.546, 6.366], [2.137, 4.033, 8.358], [7.879, 7.685, 6.143], [3.24, 7.813, 11.822], [8.198, 4.75, 6.452], [9.816, 9.944, 7.456], [5.176, 10.099, 6.814], [4.969, 8.501, 7.036], [7.59, 0.715, 6.348], [3.908, 3.84, 11.661], [6.707, 6.414, 9.828], [8.616, 7.689, 7.581], [5.421, 4.087, 12.17], [1.04, 4.213, 11.782], [9.535, 8.521, 10.884], [2.608, 6.528, 8.711], [7.707, 4.123, 10.675], [9.007, 10.452, 6.131], [2.273, 7.064, 20.021], [3.76, 4.376, 10.159], [7.768, 0.462, 10.099], [1.926, 0.372, 12.572], [3.49, 7.952, 6.592], [5.832, 8.816, 12.608], [8.932, 7.223, 11.607], [8.964, 1.512, 9.827], [3.553, 2.239, 11.876], [8.546, 9.016, 5.379], [0.12, 5.224, 12.76], [6.987, 0.029, 8.731], [0.841, 7.789, 7.236], [8.214, 6.169, 5.609], [1.482, 3.083, 6.005], [4.17, 6.921, 10.824], [2.353, 1.888, 12.924], [6.249, 7.796, 6.298], [5.566, 3.624, 7.254], [2.466, 5.122, 9.494], [7.046, 8.007, 13.296], [0.96, 0.59, 10.033], [2.477, 4.132, 6.773], [10.492, 2.224, 7.948], [7.66, 2.931, 13.015], [5.955, 8.693, 11.001], [2.591, 9.015, 10.935], [4.31, 8.311, 12.97], [5.664, 2.043, 7.566], [4.088, 3.887, 6.625], [4.992, 8.235, 8.625], [1.397, 10.091, 11.252], [6.736, 4.058, 6.205], [1.317, 5.363, 10.582], [9.41, 3.754, 6.022], [3.54, 0.398, 23.607], [9.235, 0.54, 21.493], [2.127, 5.655, 24.092], [0.547, 8.964, 18.137], [2.42, 2.109, 21.975], [8.748, 2.156, 25.571], [8.75, 9.152, 25.572], [0.51, 0.49, 20.162], [1.012, 0.406, 23.806], [6.263, 3.907, 23.807], [0.69, 9.156, 25.618], [6.398, 9.173, 20.318], [10.044, 0.405, 25.199], [10.244, 2.382, 21.325], [4.98, 1.992, 21.564], [2.128, 9.155, 24.092], [10.05, 9.141, 21.491], [8.749, 5.657, 25.574], [7.651, 3.983, 20.011], [8.958, 3.969, 21.489], [8.884, 10.199, 16.406], [8.756, 0.308, 13.272], [7.765, 0.356, 20.192], [2.198, 4.088, 20.184], [1.051, 8.923, 20.076], [6.25, 5.63, 20.245], [8.791, 7.4, 23.614], [3.498, 9.153, 25.565], [8.792, 0.4, 23.616], [0.689, 2.156, 25.62], [10.071, 8.692, 16.541], [7.753, 2.234, 21.915], [7.082, 0.507, 16.952], [6.264, 0.408, 23.806], [3.538, 3.902, 23.608], [1.01, 3.905, 23.804], [4.791, 7.405, 25.193], [2.29, 9.084, 21.947], [7.38, 9.156, 24.099], [2.126, 2.156, 24.091], [4.88, 9.286, 21.715], [5.937, 2.155, 25.62], [7.601, 5.697, 21.92], [2.283, 5.685, 22.029], [5.174, 3.86, 19.909], [4.791, 0.404, 25.192], [10.044, 3.904, 25.198], [6.516, 2.211, 20.077], [10.227, 5.678, 22.017], [1.013, 7.404, 23.806], [6.264, 7.407, 23.808], [3.758, 7.491, 21.469], [4.791, 3.905, 25.193], [5.938, 5.655, 25.621], [6.373, 5.918, 18.127], [3.66, 0.423, 21.36], [5.178, 7.472, 20.013], [7.378, 2.156, 24.098], [3.496, 2.153, 25.562], [3.498, 5.656, 25.563], [0.691, 5.654, 25.618], [10.043, 7.404, 25.198], [7.565, 8.996, 21.997], [8.894, 7.429, 21.504], [3.54, 7.401, 23.607], [4.761, 5.618, 21.678], [10.394, 4.434, 19.881], [8.788, 3.904, 23.616], [7.379, 5.656, 24.1], [5.938, 9.157, 25.62], [3.822, 3.733, 21.465], [9.345, 6.966, 14.171], [1.006, 5.68, 20.643], [7.293, 1.11, 13.256], [1.317, 5.455, 15.113], [7.035, 7.416, 17.469], [0.976, 2.902, 15.384], [6.29, 7.581, 15.965], [7.09, 1.96, 18.151], [3.822, 8.678, 17.435], [10.388, 7.107, 20.037], [0.605, 2.499, 18.257], [0.985, 2.821, 12.962], [2.815, 1.666, 19.548], [2.466, 0.459, 17.072], [2.65, 4.469, 12.461], [3.732, 10.258, 18.064], [1.174, 2.296, 19.844], [2.067, 7.134, 12.762], [5.145, 0.321, 19.554], [2.797, 1.872, 14.498], [0.744, 6.592, 13.955], [3.695, 10.188, 14.977], [2.928, 9.714, 19.708], [6.964, 1.306, 15.027], [8.807, 7.237, 17.088], [6.793, 9.166, 18.117], [7.657, 7.43, 19.912], [0.872, 8.118, 15.025], [5.067, 0.386, 16.766]]}, "structure_after_r2SCAN": {"cell_angstrom": [10.5, 10.5, 31.0], "elements": "O O O Si O O Si O O Si Si Si O O Si Si O Si O Si O Si Si Si O O Si O Si O O O Si Si O O Si O O Si O O Si O O O O O O O O O O Si O Si Si O O Si O O O O O O O O Si O O O O Hf Hf O O O O O O O O Hf Hf O O Hf O O O Hf O O O O Hf Hf O O O O Hf O Hf O O O Hf O Hf Hf O O O O O Hf Hf Hf O O O Hf Hf O O Hf O Hf O O O Hf O Hf O O O O Hf O Hf O Mo Mo O Mo Pb O O O O O O O O O Mo Mo O O O Mo Pb O O O O O O O", "tags": "0110111100111100010000100000110111010111101111010000110011100111100010102121122122212112121111111122221112222122121112211221221112222211211222111111111111111111111111111111", "positions_angstrom": [[9.99, 1.163, 5.576], [6.868, 1.059, 11.287], [5.816, 10.262, 13.23], [6.334, 0.602, 7.366], [10.289, 8.169, 9.514], [7.557, 5.485, 12.94], [7.075, 4.185, 12.156], [0.232, 9.278, 11.783], [8.33, 4.993, 8.069], [7.31, 4.896, 9.333], [0.036, 1.915, 9.578], [5.539, 7.493, 9.957], [8.409, 9.576, 10.618], [0.465, 3.06, 10.653], [10.016, 8.405, 7.957], [2.273, 7.023, 7.186], [2.165, 5.665, 6.288], [8.259, 6.91, 13.051], [5.89, 4.426, 8.652], [10.462, 2.546, 6.366], [2.137, 4.033, 8.358], [7.879, 7.685, 6.143], [3.294, 7.824, 11.735], [8.198, 4.75, 6.452], [9.816, 9.944, 7.456], [5.176, 10.099, 6.814], [4.969, 8.501, 7.036], [7.59, 0.715, 6.348], [3.957, 3.902, 11.629], [6.752, 6.418, 9.811], [8.616, 7.689, 7.581], [5.464, 4.184, 12.126], [1.084, 4.19, 11.836], [9.587, 8.561, 10.904], [2.608, 6.528, 8.711], [7.737, 4.123, 10.66], [9.007, 10.452, 6.131], [1.697, 6.818, 19.725], [3.775, 4.416, 10.127], [7.781, 0.457, 10.095], [2.03, 0.406, 12.473], [3.49, 7.952, 6.592], [5.882, 8.789, 12.586], [9.049, 7.271, 11.688], [8.987, 1.496, 9.828], [3.631, 2.303, 11.811], [8.546, 9.016, 5.379], [0.149, 5.226, 12.795], [6.987, 0.029, 8.731], [0.841, 7.789, 7.236], [8.214, 6.169, 5.609], [1.482, 3.083, 6.005], [4.215, 6.907, 10.77], [2.472, 1.906, 12.882], [6.249, 7.796, 6.298], [5.566, 3.624, 7.254], [2.453, 5.123, 9.492], [7.09, 8.0, 13.307], [1.017, 0.602, 9.954], [2.477, 4.132, 6.773], [10.492, 2.224, 7.948], [7.644, 2.928, 12.989], [6.017, 8.668, 10.983], [2.66, 9.039, 10.857], [4.359, 8.259, 12.913], [5.664, 2.043, 7.566], [4.088, 3.887, 6.625], [4.992, 8.235, 8.625], [1.471, 10.122, 11.172], [6.736, 4.058, 6.205], [1.309, 5.318, 10.59], [9.41, 3.754, 6.022], [2.948, 0.143, 23.296], [8.659, 0.264, 21.201], [1.535, 5.399, 23.781], [0.021, 8.67, 17.782], [1.802, 1.867, 21.659], [8.156, 1.901, 25.26], [8.158, 8.897, 25.262], [-0.049, 0.236, 19.859], [0.42, 0.15, 23.496], [5.671, 3.651, 23.496], [0.098, 8.9, 25.308], [5.831, 8.918, 20.017], [9.452, 0.149, 24.888], [9.658, 2.12, 21.04], [4.375, 1.748, 21.273], [1.536, 8.899, 23.781], [9.474, 8.88, 21.144], [8.157, 5.401, 25.263], [7.064, 3.749, 19.719], [8.376, 3.725, 21.186], [8.359, 9.825, 16.133], [8.691, 0.303, 13.313], [7.19, 0.094, 19.915], [1.635, 3.846, 19.843], [0.481, 8.652, 19.712], [5.668, 5.382, 19.927], [8.199, 7.144, 23.303], [2.906, 8.897, 25.254], [8.2, 0.145, 23.305], [0.098, 1.9, 25.309], [9.578, 8.365, 16.142], [7.172, 1.988, 21.609], [6.642, 0.289, 16.725], [5.672, 0.152, 23.495], [2.946, 3.647, 23.298], [0.418, 3.649, 23.493], [4.199, 7.149, 24.882], [1.72, 8.849, 21.625], [6.788, 8.9, 23.788], [1.534, 1.9, 23.78], [4.302, 9.058, 21.389], [5.346, 1.9, 25.309], [7.021, 5.45, 21.608], [1.691, 5.402, 21.706], [4.581, 3.604, 19.592], [4.199, 0.148, 24.881], [9.452, 3.649, 24.887], [5.946, 1.983, 19.812], [9.652, 5.424, 21.72], [0.421, 7.149, 23.495], [5.673, 7.151, 23.497], [3.178, 7.256, 21.156], [4.199, 3.649, 24.882], [5.346, 5.399, 25.31], [5.821, 5.674, 17.824], [3.055, 0.172, 21.08], [4.591, 7.232, 19.704], [6.786, 1.901, 23.787], [2.904, 1.898, 25.251], [2.906, 5.401, 25.252], [0.099, 5.398, 25.307], [9.452, 7.149, 24.887], [6.996, 8.738, 21.69], [8.324, 7.175, 21.197], [2.948, 7.145, 23.296], [4.174, 5.373, 21.352], [9.795, 4.185, 19.584], [8.197, 3.648, 23.305], [6.787, 5.4, 23.789], [5.346, 8.902, 25.309], [3.23, 3.498, 21.15], [9.339, 6.959, 14.277], [0.421, 5.419, 20.33], [7.236, 1.12, 13.225], [1.578, 5.57, 15.054], [6.535, 7.18, 17.212], [1.495, 2.815, 15.633], [5.791, 7.395, 15.707], [6.613, 1.726, 17.936], [3.148, 8.651, 17.082], [9.808, 6.838, 19.717], [0.058, 2.223, 18.003], [1.128, 2.841, 13.013], [2.265, 1.404, 19.287], [2.08, 0.606, 16.757], [2.718, 4.534, 12.448], [3.2, 10.2, 17.801], [0.598, 2.031, 19.599], [2.108, 7.17, 12.651], [4.575, 0.117, 19.236], [3.029, 1.761, 14.401], [0.871, 6.598, 13.903], [3.343, 9.891, 14.739], [2.357, 9.489, 19.365], [6.762, 1.334, 14.956], [8.295, 6.965, 16.859], [6.257, 8.917, 17.872], [7.077, 7.176, 19.61], [0.803, 8.15, 14.889], [4.654, 0.163, 16.514]]}, "run_times": ["melt and quench of 2 cells with the learned potential PET-MAD, 64 runs (172 atoms): 2,298 to 9,386 s each on 4 vCPUs (AMD EPYC, Intel Xeon).", "r²SCAN relaxation, 128 runs (172 atoms): 112 to 1,208 s each on 16 vCPUs (AMD EPYC, Intel Xeon).", "HSE06 single point, 4 runs (172 atoms): 526 to 946 s each on 16 vCPUs (AMD EPYC, Intel Xeon)."]}